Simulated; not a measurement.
{"material": "amorphous SiO₂/largely crystalline HfO₂ with an oxide layer of 75% Ac and 25% Eu", "family": "dipole layers between amorphous silica and largely crystalline hafnia", "design": {"dopant": "Eu", "codopant": "Ac", "share": 75}, "added_cations_1e14_per_cm2": {"Ac": 5.44, "Eu": 1.81}, "method": "Learned potentials made this structure. NEP89 quenched the two films, and PET-MAD relaxed them, and then, with every mass set to 25 u, melted the middle of the stack at 5000 K, held it at 3200 K for 4.5 ps, cooled it to 1400 K in 9 ps and then to 100 K, and relaxed it. r²SCAN in VASP at 420 eV (PAW, Γ point, dipole correction) then relaxed it for up to 12 steps, towards 0.12 eV/Å. Atoms tagged 0 stayed where the potentials put them, and those tagged 2 moved as one body. A threshold shift is the vacuum step of a blank, which is the same stack with a layer of HfO₂, less this stack's. The learned potential is poor for open 4f shells, so it melted Y in place of Eu, and only the DFT relaxation tells the two apart. There Eu is trivalent, with its 4f electrons held in the core, so their levels are left out of the gap. Our DFT code has no PAW file of Eu, Gd or Yb with 4f in the core, so VASP calculated these cells. The undoped ones are our DFT code's.", "check_against_measurements": "This method missed its check: for six elements, differences between mean shifts were 0.32 V off, where 0.25 was allowed and predicting no change gives 0.44. That supports a large change's direction, and not its size. The other quantities are unchecked. No measured shift was compared for Ac. No measured shift was compared for Eu.", "limits": "There is no silicon channel, gate metal or fixed charge, and the layer was put at the interface by hand. The potentials have no explicit long-range electrostatics. PET-MAD's energies favour large dipoles more than r²SCAN's do, so it probably exaggerates differences between layers. The slab's free faces can set its gap. The melt's height is fixed by an assumed volume for each oxide, which the added thickness mostly repeats.", "note": "This is one small glass. Its step scatters from glass to glass by 0.6 to 1.2 V, depending on the layer, so only the mean of many is a prediction. A state's shares are of its weight inside VASP's PAW spheres, and another division would give other shares.", "zero_of_the_shifts": "The blank only adds HfO₂ to HfO₂, which should shift nothing, yet its vacuum step lies 0.26 ± 0.05 V from that of the stack with no layer, for an unknown cause. So the zero of these shifts is unsure by about that much, and those from the blank were mostly more negative than the measured ones.", "threshold_shift_of_all_cells_V": {"mean": -0.591, "standard_error": 0.068, "cells": 127, "mean_from_the_stack_with_no_layer": -0.326}, "r2SCAN": {"vacuum_step_hafnia_less_silica_eV": -2.32, "slab_gap_eV": 3.388, "highest_filled_state_shares": {"O": 0.89, "Si": 0.0, "Hf": 0.0, "Ac": 0.1, "Eu": 0.01}, "lowest_empty_state_shares": {"O": 0.15, "Si": 0.0, "Hf": 0.85, "Ac": 0.0, "Eu": 0.0}, "threshold_shift_V": 1.025, "largest_force_left_eV_per_angstrom": 0.377, "dopants": {"Ac": {"effective_coordination_number": 5.15, "oxygen_bond_angstrom": 2.499, "share_of_its_oxygens_on_Si": 0.62, "share_of_its_oxygens_on_Hf": 0.33}, "Eu": {"effective_coordination_number": 5.96, "oxygen_bond_angstrom": 2.338, "share_of_its_oxygens_on_Si": 0.45, "share_of_its_oxygens_on_Hf": 0.55}}, "Si_O_Si_bridges": 41, "oxygens_on_one_Si": 14, "O_O_bonds": 0}, "structure_from_the_learned_potentials": {"cell_angstrom": [10.5, 10.5, 30.0], "elements": "O O Si O O O O Si O O O Si O O O Si O Si Si O O O O O O O Si O Si Si O O O Si O O Si O Si O Si O O O O Si O O Si O Si O O O O Si O O Si O O Si Si O O Si Si O Si Si O O O O Hf O O O O O O O O O Hf Hf O Hf Hf O O Hf O Hf O O O Hf O Hf Hf O O O O O O Hf Hf O O O Hf Hf O O Hf O Hf O O Hf O O O Hf O O O O Hf Hf O Hf O O O Hf O O O O Hf Hf O O O Ac Ac O Eu Ac O Ac Eu O O O O Ac O O O Ac", "tags": "10001001100001100100101100100110101011111001100111110011100001001111001122121112221222121112211211212121222122111212121122221221111222112111212111111111111111111111", "positions_angstrom": [[6.291, 9.034, 10.115], [10.329, 9.98, 5.656], [3.38, 1.358, 6.36], [6.757, 5.049, 8.553], [0.938, 9.362, 10.012], [6.169, 8.656, 5.856], [4.841, 9.188, 8.039], [1.996, 1.87, 11.564], [3.541, 8.89, 16.872], [3.032, 5.545, 5.431], [8.821, 7.913, 5.732], [7.364, 7.682, 6.4], [7.902, 3.769, 6.584], [8.143, 7.324, 10.585], [2.16, 4.133, 15.118], [0.332, 0.782, 6.475], [10.494, 8.426, 7.765], [4.23, 2.088, 9.326], [10.331, 9.633, 8.854], [9.469, 2.91, 8.581], [9.363, 4.192, 10.877], [4.723, 3.605, 9.181], [4.981, 6.005, 10.404], [5.299, 0.887, 9.627], [10.488, 4.592, 6.876], [1.016, 7.548, 5.466], [10.342, 3.423, 9.868], [3.54, 8.05, 6.094], [9.413, 3.357, 7.02], [5.07, 8.783, 16.12], [1.899, 0.296, 11.956], [0.295, 0.471, 8.078], [8.034, 2.888, 12.735], [10.304, 8.426, 6.134], [8.736, 1.586, 15.107], [1.853, 0.997, 6.039], [2.123, 9.377, 11.117], [5.673, 10.297, 15.948], [3.179, 3.784, 13.885], [5.949, 2.549, 16.782], [8.5, 2.978, 14.284], [9.912, 2.078, 6.152], [6.963, 6.157, 6.096], [6.655, 4.078, 10.948], [0.899, 4.559, 9.36], [3.625, 4.202, 6.198], [1.872, 6.428, 7.597], [3.497, 5.203, 13.232], [7.68, 8.424, 9.495], [3.203, 2.09, 10.551], [5.727, 4.758, 9.781], [2.181, 8.13, 12.107], [3.558, 1.579, 7.966], [3.666, 2.724, 5.508], [0.63, 2.332, 10.792], [4.984, 9.792, 9.525], [2.351, 2.734, 12.919], [4.324, 0.111, 5.892], [2.386, 6.914, 6.113], [5.187, 4.408, 6.565], [7.48, 7.823, 7.999], [8.17, 7.278, 12.242], [4.714, 9.126, 6.437], [2.556, 3.998, 7.421], [9.575, 7.876, 12.782], [8.018, 4.197, 11.764], [5.734, 3.627, 15.58], [3.67, 9.414, 10.441], [6.7, 4.818, 6.942], [1.29, 4.928, 7.833], [9.882, 3.81, 14.307], [8.813, 9.613, 9.414], [6.214, 5.763, 24.504], [0.964, 8.517, 22.744], [2.756, 3.466, 19.215], [0.955, 5.789, 22.552], [1.17, 10.065, 18.829], [2.544, 1.917, 20.495], [9.805, 7.232, 20.522], [4.467, 8.519, 22.732], [4.466, 0.544, 22.547], [6.214, 0.513, 24.5], [9.454, 9.485, 17.039], [2.711, 5.764, 24.498], [9.716, 9.637, 23.041], [7.962, 1.8, 24.137], [2.668, 7.213, 20.638], [7.962, 7.049, 24.134], [0.958, 0.666, 20.483], [2.759, 9.886, 20.883], [2.758, 4.7, 20.917], [4.464, 1.802, 24.131], [4.462, 3.268, 22.742], [4.483, 0.796, 20.478], [6.222, 1.962, 20.679], [9.713, 8.202, 24.569], [6.253, 7.175, 20.617], [7.925, 0.805, 20.382], [6.211, 8.204, 24.556], [4.451, 6.041, 20.451], [4.463, 7.054, 24.126], [4.726, 7.799, 14.902], [6.211, 2.954, 24.565], [2.067, 2.646, 17.554], [0.959, 3.265, 22.741], [9.71, 5.76, 24.504], [7.969, 8.514, 22.744], [9.852, 8.728, 18.874], [9.709, 4.384, 23.034], [9.71, 2.952, 24.562], [7.589, 10.146, 18.777], [9.601, 4.709, 20.85], [8.045, 6.156, 20.438], [2.71, 4.385, 23.034], [7.821, 2.217, 18.757], [2.717, 8.203, 24.555], [2.786, 8.662, 19.177], [9.717, 0.511, 24.513], [9.525, 3.595, 19.017], [4.415, 7.403, 18.892], [2.711, 2.953, 24.561], [2.716, 9.636, 23.03], [7.969, 0.538, 22.556], [4.464, 5.789, 22.549], [9.655, 9.918, 20.686], [0.962, 1.8, 24.133], [2.718, 0.512, 24.498], [4.454, 2.181, 18.918], [9.918, 1.92, 20.127], [6.225, 9.918, 20.886], [6.125, 3.384, 19.195], [6.213, 4.385, 23.036], [7.96, 3.26, 22.741], [0.96, 7.051, 24.133], [4.388, 4.708, 18.848], [7.808, 4.838, 18.826], [7.961, 5.788, 22.552], [0.964, 6.079, 20.431], [6.144, 4.627, 20.834], [1.07, 7.517, 18.624], [0.959, 0.542, 22.552], [9.565, 6.802, 15.318], [6.22, 9.637, 23.03], [6.2, 8.583, 19.154], [8.229, 5.605, 12.586], [9.658, 3.558, 17.11], [4.522, 3.043, 14.587], [0.18, 9.136, 14.978], [4.56, 7.229, 12.362], [1.692, 7.317, 14.928], [0.595, 2.648, 15.824], [7.777, 6.18, 16.442], [7.248, 3.841, 14.957], [3.549, 0.966, 16.682], [7.57, 0.79, 16.846], [6.19, 8.081, 17.084], [5.376, 5.108, 16.061], [1.479, 0.653, 15.503], [8.077, 7.537, 18.784], [0.402, 5.95, 13.485], [0.957, 4.587, 19.042], [6.826, 7.782, 12.909], [4.506, 10.003, 18.94], [3.212, 6.316, 16.291]]}, "structure_after_r2SCAN": {"cell_angstrom": [10.5, 10.5, 30.0], "elements": "O O Si O O O O Si O O O Si O O O Si O Si Si O O O O O O O Si O Si Si O O O Si O O Si O Si O Si O O O O Si O O Si O Si O O O O Si O O Si O O Si Si O O Si Si O Si Si O O O O Hf O O O O O O O O O Hf Hf O Hf Hf O O Hf O Hf O O O Hf O Hf Hf O O O O O O Hf Hf O O O Hf Hf O O Hf O Hf O O Hf O O O Hf O O O O Hf Hf O Hf O O O Hf O O O O Hf Hf O O O Ac Ac O Eu Ac O Ac Eu O O O O Ac O O O Ac", "tags": "10001001100001100100101100100110101011111001100111110011100001001111001122121112221222121112211211212121222122111212121122221221111222112111212111111111111111111111", "positions_angstrom": [[6.303, 9.055, 10.106], [10.329, 9.98, 5.656], [3.38, 1.358, 6.36], [6.757, 5.049, 8.553], [0.935, 9.371, 10.008], [6.169, 8.656, 5.856], [4.841, 9.188, 8.039], [1.964, 1.862, 11.518], [3.196, 8.777, 16.535], [3.032, 5.545, 5.431], [8.821, 7.913, 5.732], [7.364, 7.682, 6.4], [7.902, 3.769, 6.584], [8.106, 7.267, 10.548], [1.62, 3.964, 15.141], [0.332, 0.782, 6.475], [10.494, 8.426, 7.765], [4.23, 2.093, 9.33], [10.331, 9.633, 8.854], [9.469, 2.91, 8.581], [9.33, 4.093, 10.958], [4.723, 3.605, 9.181], [4.952, 5.982, 10.386], [5.308, 0.9, 9.618], [10.488, 4.592, 6.876], [1.016, 7.548, 5.466], [10.315, 3.419, 9.873], [3.54, 8.05, 6.094], [9.413, 3.357, 7.02], [4.769, 8.674, 16.048], [1.915, 0.306, 11.932], [0.295, 0.471, 8.078], [7.849, 2.753, 12.7], [10.304, 8.426, 6.134], [8.342, 1.213, 14.958], [1.853, 0.997, 6.039], [2.137, 9.393, 11.099], [5.429, 10.156, 15.936], [2.808, 3.659, 14.066], [5.402, 2.369, 17.108], [8.018, 2.672, 14.308], [9.912, 2.078, 6.152], [6.963, 6.157, 6.096], [6.607, 3.967, 10.871], [0.86, 4.572, 9.361], [3.625, 4.202, 6.198], [1.872, 6.428, 7.597], [3.354, 5.093, 13.629], [7.67, 8.417, 9.496], [3.212, 2.131, 10.57], [5.712, 4.75, 9.761], [2.206, 8.153, 12.08], [3.558, 1.579, 7.966], [3.666, 2.724, 5.508], [0.615, 2.29, 10.717], [4.993, 9.801, 9.524], [2.128, 2.763, 12.88], [4.324, 0.111, 5.892], [2.386, 6.914, 6.113], [5.187, 4.408, 6.565], [7.48, 7.823, 7.999], [8.005, 7.181, 12.193], [4.714, 9.126, 6.437], [2.556, 3.998, 7.421], [9.4, 7.702, 12.829], [7.912, 4.068, 11.748], [5.254, 3.324, 15.796], [3.659, 9.454, 10.396], [6.7, 4.818, 6.942], [1.29, 4.928, 7.833], [9.249, 3.675, 14.645], [8.817, 9.594, 9.422], [5.405, 5.431, 24.598], [0.155, 8.185, 22.838], [2.011, 3.14, 19.272], [0.147, 5.457, 22.646], [0.339, 9.682, 19.013], [1.73, 1.564, 20.529], [8.988, 6.846, 20.68], [3.659, 8.187, 22.826], [3.658, 0.212, 22.641], [5.405, 0.181, 24.594], [8.733, 9.152, 17.191], [1.903, 5.432, 24.592], [8.908, 9.305, 23.135], [7.153, 1.468, 24.231], [1.879, 6.851, 20.81], [7.154, 6.717, 24.228], [0.152, 0.332, 20.611], [1.935, 9.546, 21.041], [1.956, 4.359, 21.007], [3.655, 1.47, 24.224], [3.654, 2.935, 22.835], [3.67, 0.471, 20.568], [5.386, 1.607, 20.821], [8.905, 7.87, 24.663], [5.441, 6.824, 20.664], [7.118, 0.467, 20.559], [5.403, 7.872, 24.65], [3.664, 5.709, 20.52], [3.655, 6.722, 24.219], [4.777, 7.515, 14.921], [5.403, 2.622, 24.659], [1.543, 2.404, 17.557], [0.151, 2.933, 22.835], [8.902, 5.428, 24.598], [7.161, 8.182, 22.838], [9.009, 8.412, 19.055], [8.9, 4.052, 23.128], [8.902, 2.62, 24.656], [6.945, 9.765, 18.99], [8.818, 4.341, 20.994], [7.242, 5.763, 20.502], [1.901, 4.053, 23.128], [7.051, 1.873, 19.073], [1.908, 7.871, 24.649], [1.928, 8.294, 19.409], [8.908, 0.179, 24.607], [8.761, 3.143, 19.175], [3.561, 7.108, 18.961], [1.902, 2.621, 24.655], [1.908, 9.304, 23.124], [7.16, 0.206, 22.65], [3.656, 5.457, 22.642], [8.879, 9.56, 20.884], [0.153, 1.468, 24.227], [1.909, 0.18, 24.592], [3.698, 1.856, 19.058], [9.106, 1.576, 20.424], [5.403, 9.58, 21.002], [5.37, 3.019, 19.273], [5.405, 4.053, 23.129], [7.151, 2.928, 22.835], [0.152, 6.719, 24.227], [3.627, 4.391, 18.956], [7.158, 4.459, 18.873], [7.152, 5.456, 22.646], [0.139, 5.707, 20.513], [5.396, 4.306, 20.918], [0.24, 7.152, 18.864], [0.15, 0.21, 22.646], [9.038, 6.631, 15.393], [5.411, 9.304, 23.124], [5.414, 8.294, 19.272], [8.01, 5.497, 12.551], [8.992, 2.279, 17.433], [3.972, 2.759, 14.889], [-0.365, 8.905, 14.995], [4.385, 7.09, 12.394], [1.214, 7.129, 14.988], [0.09, 2.287, 15.874], [7.143, 6.188, 16.443], [6.648, 3.294, 14.974], [3.133, 0.711, 16.704], [7.35, 0.586, 16.981], [5.582, 7.951, 17.283], [5.021, 4.833, 16.262], [1.045, 0.377, 15.539], [7.304, 7.173, 18.933], [-0.035, 5.62, 13.677], [0.124, 4.17, 19.138], [6.671, 7.752, 12.808], [3.649, 9.644, 19.071], [2.92, 6.223, 16.201]]}, "run_times": ["melt and quench of 2 cells with the learned potential PET-MAD, 64 runs (164 atoms): 3,180 to 7,196 s each on 4 vCPUs (AMD EPYC).", "r²SCAN relaxation in VASP, 128 runs (164 atoms): 1,221 to 12,076 s each on 16 vCPUs (AMD EPYC, Intel Xeon).", "HSE06 single point in VASP, 4 runs (164 atoms): 1,514 to 2,201 s each on 16 vCPUs (AMD EPYC)."]}